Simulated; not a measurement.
{"material": "amorphous Sb₂₅As₂₃Ge₁₂Se₄₀", "nominal_atomic_percent": {"As": 23.0, "Ge": 12.0, "Sb": 25.0, "Se": 40.0}, "how_its_cells_were_made": "A learned potential (a NEP) cooled 6 melts of about 100 atoms (starting temperature 1200 K) at 0.7 K/ps, under 0.3 GPa, and another, PET-MAD, annealed them. VASP, in r²SCAN+rVV10 without spin, then relaxed each glass's atoms and volume at 0 K. The melts were cooled under a load, which was chosen to bring six trial glasses near their measured densities. So fast a quench leaves more disorder than a real glass has, and the composition may really crystallise or unmix.", "cells": 6, "density": {"method": "The volume that VASP's r²SCAN+rVV10 gave after the learned potential's quench.", "known_error": "It was about 4% under the measured density in 32 chalcogenide glasses and films.", "g_per_cm3": 4.98}, "thermal_conductivity": {"method": "Calculated by the harmonic theory of Allen and Feldman, in r²SCAN+rVV10 without spin, by our plane-wave PAW DFT code. That relaxed each cell's atoms again at its volume, to 0.003 eV/Å, and found its force constants by perturbation theory, at 300 eV and Γ. They were interpolated to 4×4×4 wavevectors, with the long-ranged forces of the Born charges. A mode's diffusivity sums its couplings to the others by the heat flux, and we gave that sum's delta function a Gaussian's standard deviation of 0.38 to 0.39 meV, which is four spacings of the lower half of the modes. The modes have Bose–Einstein statistics, and the structure is frozen at every temperature. Anharmonicity, the long free paths of sound waves, any electrons' heat and a film's interfaces are left out.", "known_error": "It usually reads low, and it failed its check on changes. For about 35 chalcogenide glasses and films at room temperature, it gave a median of about 0.75 of the measured value, and 0.6 to 1.15 for eight in ten. Most bulk selenides read about 0.7, as did Ge₂Sb₂Te₅, the best-measured film, while one laboratory's films and two Te-rich glasses mostly read high. It followed the changes among bulk Ge–Ga–Se glasses, but among like tellurides it did worse than assuming none. Other temperatures are unchecked, and many such glasses soften or crystallise below 600 K.", "numerical_tests": "In tests on about ten chalcogenide cells, another k-point moved the value at 300 K by up to 4%, and the recommended 500 eV by about 1% at most. Leaving out the Born charges' forces lowered it by 2 to 6%. VASP's force constants, with our own sum, gave 7% more in one cell. Twice the atoms moved GeSe₂'s by −1 ± 3%.", "cautions": ["Some of these results are doubtful; see the notes after them."], "at_300_k_w_per_m_k": 0.15, "its_standard_error_over_the_cells": 0.005, "by_cell_at_300_k_w_per_m_k": {"1": 0.152, "2": 0.155, "3": 0.131, "4": 0.152, "5": 0.166, "6": 0.147}, "thermal_diffusivity_at_300_k_mm2_per_s": 0.111, "by_temperature_w_per_m_k": {"100 K": 0.137, "150 K": 0.145, "200 K": 0.148, "250 K": 0.149, "300 K": 0.15, "400 K": 0.151, "500 K": 0.152, "600 K": 0.152}, "notes_on_the_results": {"cautions": ["In cells 1 and 4, some interpolated modes away from Γ are imaginary, and are left out."]}}, "minimum_thermal_conductivity": {"method": "Cahill and Pohl's formula, for comparison, with the speeds of sound from Voigt's averages of VASP's r²SCAN+rVV10 elastic constants. For those a learned potential proposed how the ions follow a strain.", "known_error": "It reads high. For about 35 chalcogenides, the value at 300 K was a median 1.3 times the measured one, and 1.1 to 2.1 for eight in ten. Such cells' Young's moduli average about 14% under the measured ones, so the speeds are probably a little low.", "longitudinal_and_transverse_speeds_km_per_s": [2.4, 1.3], "at_300_k_w_per_m_k": 0.29, "at_high_temperature_w_per_m_k": 0.29}, "thermodynamics": {"method": "Our harmonic sums over the same r²SCAN+rVV10 modes of our DFT code, at constant volume.", "known_error": "They weren't checked against measurements. They leave out anharmonicity, expansion, the glass transition and the configurational entropy.", "heat_capacity_j_per_g_k": {"100 K": 0.204, "150 K": 0.24, "200 K": 0.257, "250 K": 0.266, "300 K": 0.271, "400 K": 0.276, "500 K": 0.279, "600 K": 0.28}, "vibrational_entropy_at_300_k_j_per_k_and_mole_of_atoms": 41.9, "zero_point_energy_mev_per_atom": 25.1}, "vibrations": {"method": "Our sums over the same harmonic r²SCAN+rVV10 modes and Allen–Feldman diffusivities of our DFT code, with the cells pooled. A participation ratio is 1 where all atoms share a mode's energy equally.", "known_error": "They weren't checked against measurements. In four cells of various glasses, VASP's wavenumbers agreed within about 5 cm⁻¹ (root mean square). So small a cell describes the lowest band poorly, and overstates a localised mode's participation ratio.", "columns": ["per cent of the modes", "their mean diffusivity in mm²/s", "per cent of the conductivity at 300 K", "their mean participation ratio at Γ", "per cent of the infrared intensity at Γ, by the Born charges of every cell"], "by_wavenumber_per_cm": {"0 to 20": [2.2, 0.517, 10.9, 0.36, 0.5], "20 to 40": [8.2, 0.3, 23.0, 0.46, 1.8], "40 to 60": [10.9, 0.212, 21.7, 0.46, 2.7], "60 to 80": [11.4, 0.155, 16.5, 0.45, 5.0], "80 to 100": [10.4, 0.115, 11.1, 0.4, 6.8], "100 to 120": [8.0, 0.079, 5.8, 0.33, 6.4], "120 to 140": [4.9, 0.045, 2.0, 0.21, 5.9], "140 to 160": [3.4, 0.028, 0.9, 0.11, 5.9], "160 to 180": [5.7, 0.033, 1.7, 0.14, 12.5], "180 to 200": [8.7, 0.034, 2.6, 0.18, 13.4], "200 to 220": [7.9, 0.026, 1.8, 0.14, 9.9], "220 to 240": [5.7, 0.016, 0.8, 0.09, 6.5], "240 to 260": [5.2, 0.016, 0.7, 0.09, 8.2], "260 to 280": [5.0, 0.013, 0.5, 0.07, 9.1], "280 to 300": [2.1, 0.008, 0.1, 0.05, 4.5], "300 to 320": [0.2, 0.003, 0.0, 0.03, 0.9], "320 to 340": [0.1, 0.001, 0.0, 0.03, 0.2]}}, "dielectric_response": {"method": "Perturbation theory in r²SCAN+rVV10 by our DFT code, on one shifted k-point, with the ions' part from the harmonic modes at Γ. One soft mode can dominate that part in a cell, so these are medians over every cell.", "known_error": "These weren't checked against measurements, and defect levels in a quenched cell's gap can inflate them. In 99 chalcogenide cells the electronic constant was a median 6% above that of a method in VASP, and the static one 9%. In cells 1, 2, 3, 5 and 6, the program warned that the k-points may be too few for this response.", "electronic_dielectric_constant": 11.5, "static_dielectric_constant": 19.9, "mean_born_charges_e": {"As": -0.07, "Ge": 2.23, "Sb": 1.99, "Se": -1.85}}, "run_times": ["r²SCAN+rVV10 relaxation, perturbation theory with a field and Allen–Feldman sums in our DFT code, 6 runs (100 atoms): 1,031 to 1,224 s each on 16 vCPUs (AMD EPYC)."]}